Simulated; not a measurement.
{"formula": "ScPoAt", "space_group": "Pmmn", "property": "orbital make-up of the electronic states", "method": {"name": "r²SCAN+rVV10, with Löwdin's projections of the states", "program": "our DFT code", "known_error": "In our tests on 61 crystals, our DFT code and VASP agreed within 0.05 eV on a centre and 1 point on a share nine times in ten, but another choice of orbitals often changes a share by 10 to 60% of itself, and typically moves a centre by 0.1 eV, or by 0.3 for an early metal's d and 0.7 for a metal's p."}, "notes": ["Our DFT code projects the states on free atoms' orbitals, made orthogonal by Löwdin's method, and our own script averages over energy, so counts and shares are approximate.", "A shell's centre is the mean energy of the middle 80% of its filled states, over all its element's atoms, and its marks are the means around their 10% and 90% points. Its count includes its share of the bonds, so a formally empty shell has one too.", "Energies are from the valence-band top, and states are counted down to −17 eV. A shell may have gaps between its marks, so its centre is a mean and needn't be a level. Weight in a distant band can pull a mark far out, and the centre too.", "The shares of the highest filled and the lowest empty state are means over any states that are degenerate with them. Those within 0.3 eV can differ, since a flatter band nearby can outweigh that state.", "The rest of the states lies in shells that aren't named, such as most elements' outer s, or in no orbital, as between the atoms. Most metals' empty p shells aren't projected on, so their neighbours' counts and shares take in part of that weight.", "The d shell of Sc is wide enough to take in part of the neighbours' states, so its weight in the filled states can be too high.", "These states are calculated without spin–orbit coupling, which would split At 6p and Po 6p, and could mix or swap the make-up of the band edges.", "The remaining notes are on the crystal's structure and ground state.", "Nearly all the compounds of At and Po from which the hull is built are copies of like elements' compounds, so a missing competing phase is likelier than usual.", "Spin–orbit coupling, left out unless a result names it, is strong in At. In our r²SCAN tests it raised four astatides' formation energies by 0.2 eV per At atom, lowered KAtF₄'s by as much, and narrowed the astatides' gaps by up to 0.9 eV.", "Without spin–orbit coupling, the gap in r²SCAN+rVV10 of a compound of Pb, Bi or Po can be far wider than the real one, as it is in PbTe and Bi₂Te₃.", "With spin–orbit coupling a gap in r²SCAN+rVV10 is usually too narrow, so it needn't be nearer the real one than the gap without."], "structure": {"origin_choice": 2, "cell": {"a": 4.171, "b": 5.995, "c": 8.654}, "sites": [["Sc", "2a", 0.25, 0.25, 0.123], ["Po", "2b", 0.25, 0.75, 0.1253], ["At", "2b", 0.25, 0.75, 0.6292]], "relaxed_in": "r²SCAN+rVV10", "starting_structure": "a guess, made by putting other elements into another crystal's structure, with its cell estimated from like compounds, by learned potentials and a fit to DFT's volumes"}, "values": {"filled_shells": {"Sc 3d": {"electrons_per_atom": 1.7, "centre_eV": -2.4, "lower_mark_eV": -6.5, "upper_mark_eV": -1.2}, "Po 6p": {"electrons_per_atom": 4.6, "centre_eV": -2.41, "lower_mark_eV": -4.1, "upper_mark_eV": -1.0}, "At 6p": {"electrons_per_atom": 5.3, "centre_eV": -2.68, "lower_mark_eV": -4.0, "upper_mark_eV": -1.3}}, "shares_within_0.3_eV_of_the_valence_band_top_percent": {"Po 6p": 60, "At 6p": 23, "Sc 3d": 15, "the rest": 2}, "shares_within_0.3_eV_of_the_conduction_band_bottom_percent": {"Sc 3d": 87, "Po 6p": 4, "At 6p": 4, "the rest": 5}, "shares_of_the_highest_filled_state_percent": {"Po 6p": 63, "At 6p": 27, "Sc 3d": 9, "the rest": 1}, "shares_of_the_lowest_empty_state_percent": {"Sc 3d": 89, "Po 6p": 4, "At 6p": 3, "the rest": 5}}, "ground_state": {"method": "r²SCAN+rVV10", "program": "our DFT code", "energy_above_hull_meV_per_atom": 7, "magnetic_order": "none"}, "notes_on_the_results": {"notes": ["The remaining notes are on the crystal's structure and ground state.", "Spin–orbit coupling takes the ground state's density of states at the Fermi level from 0.00 to 0.07 per eV per atom."]}, "run_times": {"this_property": ["Our DFT code, r²SCAN+rVV10 single point with density of states (6 atoms, 140 k-points, 910-point k-mesh for the density of states): 18 s on 16 vCPUs (Intel Xeon)."]}}